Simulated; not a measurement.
{"material": "a (100) superlattice of anatase TiO₂ and SnO₂, with 3 and 1 planes of cations in turn, stress-free", "wanted": "its permittivity, soft modes and gap, as a capacitor's dielectric", "series": ["a (hkl) superlattice of anatase TiO₂ and SnO₂, with 3 and 1 planes of cations in turn, stress-free: the layers' plane changes", "a (100) superlattice of anatase TiO₂ and SnO₂, stress-free: the number of planes of each changes", "a (100) superlattice of anatase TiO₂ and another oxide, with 3 and 1 planes of cations in turn, stress-free: that oxide changes"], "method": "Plane-wave PAW DFT in VASP 6.6.1 (a patched build, r10), at 0 K and without spin, in a neutral periodic cell, Ti₁₂Sn₄O₃₂. It has a cutoff of 600 eV, mostly the GW potentials, a correction for Pulay stress, and 4 k-points, moved a quarter of a step off Γ. The learned potential PET-MAD searched for distortions from 34 shaken starts, and PBEsol relaxed its lowest 2 minima and went on from the lowest. Each functional relaxed the atoms and the lattice itself, and went on downhill wherever a vibration at Γ was unstable, alone or with a strain, whose stiffness was taken from the learned potential. So only distortions with this cell's period were tried. Force constants are by central differences: along all 141 directions in PBEsol, and along the soft and polar ones (20 in r²SCAN+rVV10 and 20 in the LDA) in the others, with PBEsol's between the rest. Optical permittivities and Born charges are by perturbation theory, which VASP doesn't have for meta-GGAs. So each permittivity that is labelled r²SCAN+rVV10 has that functional's structure and forces, but PBEsol's optical part and Born charges on that structure. For fields of 1 MV/cm, the atoms are relaxed at fixed strain under the field's forces on their zero-field Born charges, with the symmetry that the field leaves. Gaps are on a finer mesh through Γ. A hybrid's is for the r²SCAN+rVV10 structure, as PBEsol's gap there plus the hybrid's change from it on a coarse mesh. The dielectric-dependent hybrid is PBE0 with its share of exact exchange set to 1 over PBEsol's mean optical permittivity there.", "definitions": "Permittivities are relative and at fixed strain, for one domain with classical ions at 0 K, and have no part from moving walls, hopping defects or carriers. a, b and c are the conventional axes of the ideal anatase structure, as this cell deforms them. Where it shears them, values along a, b and c are along the three perpendicular directions that lie nearest to them. A mean is a third of the trace. A numerical range is for every force constant being 0.1 eV/Å² stiffer or softer, and a permittivity is given as over a value where a direction that carries a dipole is too flat to resolve. The permittivity between two fields is the change in electric displacement over the change in field, each applied to the relaxed cell. An axis's soft mode is the lowest transverse vibration that gives at least a tenth of the ions' permittivity along it, or else the one that gives most. Where several give about a tenth, a slight change in the forces can change which that is. A negative frequency is an imaginary one. A polar distortion is one that allows a polarisation which the ions on their ideal sites wouldn't, and may be only a dopant's off-centring. Shifts are from the nearest ideal sites, less the anions' mean shift. Their polarisation has no part from the electrons, and includes that of the atoms that move around a dopant or vacancy, which isn't ferroelectricity. Space groups hold within 0.012 Å, and coordinations are Hoppe's effective ones. A cell's framework is the bonds of the cations on Ti's sites, up to 1.3 times each one's mean length. The cell counts as its phase while it keeps most of the ideal framework's bonds, gains few others, and keeps roughly its shape, so it may be tilted, distorted, or rebuilt around a dopant.", "known_errors": ["Against measurements, where the first method is judged by marks that were set beforehand. In these checks alone, a cell with any polar distortion counts as having a 1/ε of 0, since none of the measured crystals is ferroelectric.", "1/ε of rutile, anatase, SnO₂ and GeO₂ at room temperature, in r²SCAN+rVV10, PBEsol and the LDA: 7 values are off by a mean 27%, 31% and 21%, or with signs −23%, −31% and −19% (mark 20%). That misses.", "1/ε of rutile, titanates and BaZrO₃ under 50 K, in r²SCAN+rVV10, PBEsol and the LDA: 6 values are off by a mean 32%, 49% and 31%, or with signs −27%, −49% and −2.7% (mark 20%). That misses.", "1/ε between undoped oxides or their axes, in r²SCAN+rVV10, PBEsol and the LDA: 20 changes are off by 23%, 24% and 26% of their mean size (mark 50%); the sign is right in 20, 20 and 20 of 20 (mark 80%). That passes. Scored again afterwards, with each polar cell's own permittivity: 20 changes are off by 24%, 26% and 26% of their mean size; the sign is right in 20, 19 and 20 of 20.", "SrTiO₃'s permittivity between ±1 MV/cm at room temperature, from a fit that is probably extrapolated, and which of two directions in rutile a field lowers more, in r²SCAN+rVV10, PBEsol and the LDA: 1 value is off by 39%, 54% and 17%, or with signs 39%, 54% and 17% (mark 30%); the sign is right in 1, 1 and 1 of 1 (mark 100%). That misses.", "Undoped oxides' soft modes at room temperature, in r²SCAN+rVV10, PBEsol and the LDA: 11 values are off by a mean 17%, 27% and 15%, or with signs −14%, −27% and −9% (mark 15%). That misses.", "Undoped oxides' lattice constants at room temperature, in r²SCAN+rVV10, PBEsol and the LDA: 12 values are off by a mean 0.2%, 0.3% and 1.2%, or with signs −0.2%, −0.3% and −1.2% (mark 0.5%). That passes.", "Undoped oxides' optical permittivity, which for the first method is PBEsol's on its structure, in r²SCAN+rVV10, PBEsol and the LDA: 7 values are off by a mean 15%, 16% and 15%, or with signs 15%, 16% and 15% (mark 10%). That misses.", "Undoped oxides' gaps, mostly optical ones, in HSE06, the dielectric-dependent hybrid, r²SCAN+rVV10, PBEsol and the LDA: 18 values are off by a mean 8%, 6%, 29%, 42% and 40%, or with signs −2.6%, 3.0%, −29%, −42% and −40% (mark 10%); 11 changes are off by 38%, 20%, 38%, 48% and 43% of their mean size (mark 50%); the sign is right in 10, 11, 10, 9 and 10 of 11 (mark 80%). That passes.", "No superlattice has a check against measurements.", "A ferroelectric cell's permittivity is that of one frozen domain. So a dopant or strain that makes it more polar can lower it here, and yet raise it at room temperature, by bringing the Curie point nearer. No such permittivity has a check against measurements.", "A finer k-mesh moved a soft mode's force constant by up to 0.1 eV/Å² in rutile, anatase and SrTiO₃, which is about 3% of a permittivity of 100, and 30% of one of 1,000. Equivalent axes can differ by as much. Four cases were repeated whole on finer meshes, which moved their gaps by under 1%.", "In the first 63 repeats in Quantum ESPRESSO, with other potentials, PBEsol's 1/ε differed by a median 3%. Soft crystals differed more: KTaO₃'s permittivity was about 330 here and 2,500 there, and BaO's 109 and 75.", "The learned potential slightly favours polar forms. Of the first 135 cells that were searched again from another seed, two ended lower, by 1 and 4 meV per formula unit. "], "static_permittivity_normal_to_the_layers": {"r²SCAN+rVV10": 55.2, "PBEsol": 63.3, "LDA": 48.6}, "static_permittivity_along_a_b_c": {"r²SCAN+rVV10": [55.2, 60.1, 21.3], "PBEsol": [63.3, 69.9, 22.3], "LDA": [48.6, 53.6, 20.9]}, "mean_static_permittivity": {"r²SCAN+rVV10": 45.5, "PBEsol": 51.8, "LDA": 41.0}, "optical_permittivity_along_a_b_c": {"PBEsol on the r²SCAN+rVV10 structure": [6.07, 5.8, 5.61], "PBEsol": [6.08, 5.76, 5.6], "LDA": [6.07, 5.79, 5.6]}, "normal to the layers": {"static_permittivity's_numerical_range": {"r²SCAN+rVV10": [54.0, 56.6], "PBEsol": [61.5, 65.2], "LDA": [47.7, 49.6]}, "permittivity_between_fields_of_±1_MV_per_cm": {"r²SCAN+rVV10": 53.9, "PBEsol": 60.4, "LDA": 48.1}, "polarisation_gained_in_each_field_uC_per_cm2": {"r²SCAN+rVV10": [4.68, 4.68], "PBEsol": [5.26, 5.26], "LDA": [4.17, 4.17]}, "energy_stored_in_each_field_J_per_cm3": {"r²SCAN+rVV10": [2.31, 2.31], "PBEsol": [2.55, 2.55], "LDA": [2.06, 2.06]}}, "soft_mode_along_a_b_c_per_cm": {"r²SCAN+rVV10": [135, 47, 314], "PBEsol": [123, 43, 298], "LDA": [140, 43, 314]}, "its_share_of_the_ions'_permittivity": {"r²SCAN+rVV10": [0.52, 0.16, 0.53], "PBEsol": [0.55, 0.2, 0.47], "LDA": [0.44, 0.15, 0.49]}, "the_cell's_lowest_and_highest_optical_vibration_per_cm": {"PBEsol": [43, 837]}, "gap_eV": {"r²SCAN+rVV10": 2.63, "PBEsol": 2.24, "LDA": 2.22, "HSE06": 3.79, "dielectric-dependent hybrid": 3.8}, "dielectric-dependent_hybrid's_share_of_exact_exchange": 0.172, "space_group": {"r²SCAN+rVV10": "Pmma", "PBEsol": "Pmma", "LDA": "Pmma"}, "a_b_c_A": {"r²SCAN+rVV10": [3.793, 3.852, 9.786], "PBEsol": [3.785, 3.854, 9.845], "LDA": [3.759, 3.82, 9.759]}, "angles_deg": {"r²SCAN+rVV10": [90.0, 90.0, 90.0], "PBEsol": [90.0, 90.0, 90.0], "LDA": [90.0, 90.0, 90.0]}, "volume_per_formula_unit_A3": {"r²SCAN+rVV10": 35.74, "PBEsol": 35.9, "LDA": 35.03}, "mean_polar_shift_of_Ti_along_a_b_c_A": {"r²SCAN+rVV10": [0.0, 0.0, 0.0], "PBEsol": [0.0, 0.0, 0.0], "LDA": [0.0, 0.0, 0.0]}, "what_explains_them_in_r²SCAN+rVV10": {"by_element": {"Ti": {"mean_bond_A": 1.954, "shortest_bond_A": 1.895, "coordination": 5.9, "largest_shift_A": 0.09, "mean_PBEsol_born_charge_along_a_b_c_e": [6.17, 6.17, 5.43]}, "Sn": {"mean_bond_A": 2.024, "shortest_bond_A": 1.988, "coordination": 5.9, "largest_shift_A": 0.07, "mean_PBEsol_born_charge_along_a_b_c_e": [4.95, 4.14, 4.56]}, "O": {"largest_shift_A": 0.12, "mean_PBEsol_born_charge_along_a_b_c_e": [-2.93, -2.83, -2.6]}}, "framework's_bonds": {"ideal": 96, "lost": 0, "new": 0}, "valence_edge": {"over_the_mean_potential_at_the_oxygen_cores_eV": 122.27, "elements'_shares": {"O": 0.95}}, "conduction_edge": {"over_the_mean_potential_at_the_oxygen_cores_eV": 124.9, "elements'_shares": {"Ti": 0.98}}}, "changes": {"from": "anatase TiO₂, stress-free", "1000 over the mean static permittivity": {"r²SCAN+rVV10": 1.0, "PBEsol": 0.0, "LDA": 2.0, "methods_agree_on_the_sign": "too close to tell"}, "the gap, in eV": {"r²SCAN+rVV10": 0.08, "PBEsol": 0.1, "LDA": 0.11, "HSE06": 0.1, "dielectric-dependent hybrid": 0.3, "methods_agree_on_the_sign": "yes"}}, "r²SCAN+rVV10_structure": {"cell_A": [[7.585, 0.0, 0.0], [0.0, 7.704, 0.0], [0.0, 0.0, 9.786]], "fractional_positions": {"Ti": "0.0060 0.0000 0.0074; 0.2500 0.2500 0.5030; 0.0060 0.2500 0.2426; 0.2500 0.0000 0.7470; 0.0060 0.5000 0.0074; 0.2500 0.7500 0.5030; 0.0060 0.7500 0.2426; 0.2500 0.5000 0.7470; 0.4940 0.0000 0.0074; 0.4940 0.2500 0.2426; 0.4940 0.5000 0.0074; 0.4940 0.7500 0.2426", "Sn": "0.7500 0.2500 0.4929; 0.7500 0.0000 0.7571; 0.7500 0.7500 0.4929; 0.7500 0.5000 0.7571", "O": "0.0037 0.0000 0.2058; 0.2500 0.2500 0.7030; 0.0104 0.2500 0.4482; 0.2500 0.0000 0.9632; 0.2500 0.0000 0.5470; 0.0037 0.2500 0.0442; 0.2500 0.2500 0.2868; 0.0104 0.0000 0.8018; 0.0037 0.5000 0.2058; 0.2500 0.7500 0.7030; 0.0104 0.7500 0.4482; 0.2500 0.5000 0.9632; 0.2500 0.5000 0.5470; 0.0037 0.7500 0.0442; 0.2500 0.7500 0.2868; 0.0104 0.5000 0.8018; 0.4963 0.0000 0.2058; 0.7500 0.2500 0.7066; 0.4896 0.2500 0.4482; 0.7500 0.0000 0.9670; 0.7500 0.0000 0.5434; 0.4963 0.2500 0.0442; 0.7500 0.2500 0.2830; 0.4896 0.0000 0.8018; 0.4963 0.5000 0.2058; 0.7500 0.7500 0.7066; 0.4896 0.7500 0.4482; 0.7500 0.5000 0.9670; 0.7500 0.5000 0.5434; 0.4963 0.7500 0.0442; 0.7500 0.7500 0.2830; 0.4896 0.5000 0.8018"}}, "run_times": ["a search with the learned potential PET-MAD, 3 runs (24 to 48 atoms): 56 to 156 s each on 16 vCPUs (AMD EPYC).", "PBEsol relaxation in VASP, 3 runs (48 atoms): 261 to 1,037 s each on 32 vCPUs (AMD EPYC).", "PBEsol forces on displaced atoms in VASP, 2 runs (48 atoms): 1,522 to 2,320 s each on 32 vCPUs (AMD EPYC, Intel Xeon).", "r²SCAN+rVV10 relaxation in VASP (48 atoms): 1,496 s on 32 vCPUs (AMD EPYC).", "PBEsol permittivity and Born charges by perturbation theory in VASP, 2 runs (48 atoms): 1,742 to 4,151 s each on 32 vCPUs (AMD EPYC).", "r²SCAN+rVV10 forces on displaced atoms in VASP, 3 runs (48 atoms): 1,087 to 2,568 s each on 32 vCPUs (AMD EPYC, Intel Xeon).", "r²SCAN+rVV10 relaxation under constant forces in VASP (48 atoms): 1,546 s on 32 vCPUs (AMD EPYC).", "r²SCAN+rVV10 levels on a fine mesh in VASP (48 atoms): 1,916 s on 32 vCPUs (AMD EPYC).", "PBEsol relaxation under constant forces in VASP (48 atoms): 407 s on 32 vCPUs (AMD EPYC).", "PBEsol levels on a fine mesh in VASP, 2 runs (48 atoms): 920 to 926 s each on 32 vCPUs (AMD EPYC).", "LDA relaxation in VASP (48 atoms): 396 s on 32 vCPUs (Intel Xeon).", "LDA forces on displaced atoms in VASP, 2 runs (48 atoms): 370 to 1,123 s each on 32 vCPUs (AMD EPYC, Intel Xeon).", "LDA permittivity and Born charges by perturbation theory in VASP (48 atoms): 1,774 s on 32 vCPUs (AMD EPYC).", "LDA relaxation under constant forces in VASP (48 atoms): 335 s on 32 vCPUs (AMD EPYC).", "LDA levels on a fine mesh in VASP (48 atoms): 832 s on 32 vCPUs (AMD EPYC).", "HSE06 single point in VASP, 3 runs (24 to 48 atoms): 485 to 1,679 s each on 32 vCPUs (AMD EPYC, Intel Xeon).", "dielectric-dependent hybrid single point in VASP (48 atoms): 1,344 s on 32 vCPUs (AMD EPYC).", "PBEsol relaxation in VASP, 4 runs (24 atoms): 154 to 585 s each on 16 vCPUs (AMD EPYC, Intel Xeon).", "PBEsol forces on displaced atoms in VASP, 2 runs (24 atoms): 558 to 758 s each on 16 vCPUs (AMD EPYC).", "r²SCAN+rVV10 relaxation in VASP, 3 runs (24 atoms): 640 to 1,258 s each on 16 vCPUs (AMD EPYC, Intel Xeon).", "PBEsol permittivity and Born charges by perturbation theory in VASP, 2 runs (24 atoms): 895 to 1,533 s each on 16 vCPUs (AMD EPYC).", "r²SCAN+rVV10 forces on displaced atoms in VASP, 3 runs (24 atoms): 772 to 898 s each on 16 vCPUs (AMD EPYC, Intel Xeon).", "LDA relaxation in VASP, 2 runs (24 atoms): 190 to 320 s each on 16 vCPUs (AMD EPYC, Intel Xeon).", "LDA forces on displaced atoms in VASP, 2 runs (24 atoms): 302 to 532 s each on 16 vCPUs (AMD EPYC).", "PBEsol levels on a fine mesh in VASP, 2 runs (24 atoms): 229 to 258 s each on 16 vCPUs (AMD EPYC, Intel Xeon)."]}